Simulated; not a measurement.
{"material": "amorphous Al₂Zn₂O₅ on monolayer MoS₂", "family": "amorphous insulators on monolayer channels", "design": {"channel": "MoS2", "host": "Zn", "guest": "Al", "share": 0.5, "nitrogen": 0}, "what": "one periodic stack of amorphous Al₂Zn₂O₅ and monolayer MoS₂, with two interfaces", "formula": "Al32Mo12Zn32H8O84S24", "method": "A stack is periodic, with one perfect trigonal prismatic sheet of 12 formula units between the two faces of a film of the insulator. The film was melted and quenched alone by the learned potential PET-MAD, with every mass set to 25 u, and four hydrogens on each face, which extra anions balance (two H₂O in an oxide). Restraints kept it within 21 Å, the anions apart, and each hydrogen on an anion near its face. That potential, with D3's dispersion, laid the sheet on the film and set the stack's height. Then r²SCAN+rVV10 relaxed its atoms for up to about eight steps at Γ, and r²SCAN at one other k-point lined up the sheet and the film's middle by the potentials at their atoms. The insulator's edges are medians over 6 cells of the glass alone, which PET-MAD quenched and r²SCAN relaxed. They are from PBE0 with 1/ε∞ of exact exchange, in one snapshot of PET-MAD's zero-point and 300 K vibrations. The sheet is cut from the 2H crystal, as r²SCAN+rVV10 relaxes that. Its edges are the free sheet's in HSE06, each moved as spin–orbit coupling moves r²SCAN's. The code is our DFT code, but for the crystal, the spin–orbit shifts and the glass's ε∞, which are VASP's.", "check_against_measurements": {"summary": "This method failed its check, against 20 barriers for holes by photoemission on MoS₂ and WS₂ of one or more layers. A change of insulator was 1.31 eV off (root mean square), where 0.5 was allowed and predicting no change gives 1.28. The values were 1.0 eV off, and the worst, one each of TiO₂ and ZnO, 2.5 eV. Three changes of channel on silica were 0.95 eV off, against 0.57. Six conduction edges by internal photoemission were from 0.4 eV too low to 1.4 eV too high. These figures are from before hydrogen was tethered to the anions in the melt. The channel's gap, which the barrier for electrons subtracts, is unchecked, as are the density, the permittivity and the bonds.", "properties": {}}, "caveats": ["The barriers rest on the dipoles of the film's faces, which the potential and the assumed amount of hydrogen set, and the standard errors leave that out. The potential feels no long-range field, and nothing keeps a film unpolarised. So a stack's barriers are for the film's middle, between faces whose own can differ by 2 eV. An insulator that is grown on a sheet may meet it quite differently, and its screening of the sheet's gap isn't included.", "A stack has a gap if r²SCAN gives it over 0.3 eV at its one k-point. The others are averaged in, and the mean is unsound if they are the majority.", "By our own rule, a cell is partly crystallised if its cations' strongest Bragg peak is over half a perfect crystal's. Glassy ones have 0.15 to 0.4 of it, and some lie between.", "The hybrid's gaps of these glasses can miss those of real films by about 2 eV either way. Silica's is 9.9 eV against a measured 8.9 (Afanas'ev and Stesmans, 2000).", "The quick quench leaves defects in some films, such as molecules of water, or silicon with under four anions."], "against_photoemission": "This very pair wasn't compared. In the check's Al₂O₃ on monolayer MoS₂, the insulator's conduction edge over the channel's valence edge is 0.31 eV above one group's measured value, and the barrier for holes is 0.61 eV below one group's measured value. In the check's Al₂O₃ on multilayer MoS₂, the barrier for holes is within 0.1 eV of the median of 2 series of measurements (whose values span 0.0 eV). In the check's Al₀.₅₇Hf₀.₄₃O₁.₇₂ on multilayer MoS₂, the barrier for holes is 0.18 eV below one group's measured value. In the check's Al₀.₇₁Hf₀.₂₉O₁.₆₅ on multilayer MoS₂, the barrier for holes is 0.25 eV below one group's measured value. In the check's ZnO on multilayer MoS₂, the barrier for holes is 2.50 eV below one group's measured value. This design may miss by another amount.", "this_stack": {"electron_barrier_ev": 1.382, "hole_barrier_ev": 1.833, "r2scan_gap_at_one_k_point_ev": 1.945}, "mean_of_all_stacks": {"electron_barrier_ev": 1.487, "hole_barrier_ev": 1.724, "percent_with_a_gap": 100.0}, "partly_crystallised": false, "strongest_bragg_peak_of_the_cations": 0.194, "closest_pair_across_without_hydrogen": {"atoms": "S–Zn", "angstrom": 2.68}, "hydrogens_on_no_anion": 0, "oxygens_with_two_or_more_hydrogens": 1, "quench_ps": 15.3, "structure_from_learned_potential": {"lattice_angstrom": [[11.0, 0.0, 0.0], [-5.5, 9.526, 0.0], [0.0, 0.0, 26.526]], "sites_fractional": [["Mo", 0.1534, 0.6663, 0.0611], ["S", 0.8191, 0.3344, 0.0015], ["S", 0.8202, 0.3344, 0.1189], ["Mo", 0.3222, 0.0009, 0.0612], ["S", 0.9875, 0.6666, 0.0022], ["S", 0.9864, 0.6662, 0.1198], ["Mo", 0.1535, 0.1657, 0.0609], ["S", 0.8201, 0.8322, 0.0021], ["S", 0.8209, 0.8344, 0.1193], ["Mo", 0.3194, 0.501, 0.0621], ["S", 0.9876, 0.1669, 0.0016], ["S", 0.9856, 0.1698, 0.1171], ["Mo", 0.4879, 0.8337, 0.0617], ["S", 0.1548, 0.501, 0.0022], ["S", 0.1497, 0.4983, 0.1191], ["Mo", 0.488, 0.3335, 0.0617], ["S", 0.1551, 0.9996, 0.0023], ["S", 0.1554, 0.9994, 0.1192], ["Mo", 0.6536, 0.6666, 0.0611], ["S", 0.3204, 0.3351, 0.0046], ["S", 0.3191, 0.3325, 0.1202], ["Mo", 0.8195, 0.9995, 0.0601], ["S", 0.4866, 0.6665, 0.0029], ["S", 0.4879, 0.6669, 0.1204], ["Mo", 0.6539, 0.1676, 0.0606], ["S", 0.3223, 0.8348, 0.0034], ["S", 0.3206, 0.8336, 0.1202], ["Mo", 0.82, 0.5004, 0.0607], ["S", 0.4872, 0.1676, 0.0023], ["S", 0.4883, 0.1672, 0.1199], ["Mo", 0.9875, 0.8328, 0.0608], ["S", 0.653, 0.5005, 0.0025], ["S", 0.6544, 0.501, 0.1199], ["Mo", 0.9858, 0.3353, 0.0595], ["S", 0.6529, 0.9999, 0.0022], ["S", 0.6555, 0.0022, 0.1195], ["O", 0.3535, 0.2963, 0.8946], ["O", 0.1869, 0.5554, 0.4575], ["Zn", 0.9899, 0.8964, 0.6583], ["Al", 0.7476, 0.0819, 0.3596], ["Zn", 0.2821, 0.765, 0.6318], ["O", 0.8815, 0.0572, 0.3935], ["Al", 0.295, 0.8164, 0.3806], ["Al", 0.0371, 0.3321, 0.8223], ["Al", 0.5368, 0.0794, 0.8243], ["Al", 0.2273, 0.2433, 0.6409], ["Al", 0.9808, 0.2954, 0.4864], ["O", 0.7117, 0.37, 0.5032], ["O", 0.3529, 0.4778, 0.4071], ["Al", 0.5971, 0.8196, 0.6243], ["O", 0.9246, 0.3643, 0.4357], ["O", 0.4255, 0.9868, 0.774], ["O", 0.8329, 0.8724, 0.8284], ["O", 0.8812, 0.7392, 0.2465], ["O", 0.969, 0.7241, 0.6845], ["Zn", 0.1481, 0.1178, 0.4733], ["O", 0.5224, 0.3885, 0.7101], ["Al", 0.2797, 0.4643, 0.4681], ["O", 0.1966, 0.6793, 0.91], ["Zn", 0.9489, 0.5816, 0.6387], ["O", 0.6048, 0.9592, 0.6596], ["O", 0.6563, 0.7906, 0.2553], ["O", 0.1671, 0.3166, 0.27], ["Zn", 0.0155, 0.3333, 0.2997], ["Zn", 0.7188, 0.2654, 0.4489], ["Al", 0.5398, 0.9577, 0.4519], ["O", 0.8237, 0.6024, 0.4341], ["O", 0.0805, 0.3942, 0.7589], ["Zn", 0.7174, 0.6087, 0.5909], ["O", 0.2489, 0.0755, 0.5215], ["O", 0.911, 0.7854, 0.5929], ["O", 0.6799, 0.867, 0.5643], ["O", 0.6226, 0.2994, 0.2687], ["Zn", 0.8607, 0.9086, 0.2559], ["O", 0.3897, 0.5498, 0.5204], ["O", 0.0243, 0.4709, 0.6674], ["O", 0.1999, 0.432, 0.8548], ["O", 0.6451, 0.8927, 0.7651], ["Al", 0.9416, 0.3822, 0.721], ["O", 0.9282, 0.8157, 0.3743], ["O", 0.1068, 0.7746, 0.4967], ["O", 0.3983, 0.5356, 0.7327], ["O", 0.11, 0.6841, 0.383], ["Al", 0.5628, 0.7411, 0.3231], ["O", 0.8626, 0.4762, 0.7496], ["O", 0.7522, 0.6642, 0.7602], ["Zn", 0.792, 0.352, 0.5636], ["Zn", 0.5542, 0.5757, 0.6867], ["O", 0.3163, 0.9566, 0.343], ["Zn", 0.3184, 0.9485, 0.5038], ["Al", 0.7909, 0.6398, 0.3724], ["O", 0.1153, 0.6372, 0.5895], ["O", 0.1562, 0.0805, 0.4022], ["Zn", 0.2539, 0.5817, 0.7368], ["O", 0.7755, 0.1915, 0.5989], ["Al", 0.6881, 0.5037, 0.477], ["O", 0.1216, 0.4592, 0.3556], ["O", 0.1185, 0.7551, 0.2578], ["Zn", 0.5734, 0.7152, 0.5064], ["Zn", 0.3222, 0.1257, 0.3648], ["Zn", 0.0742, 0.4262, 0.6044], ["Zn", 0.8492, 0.8583, 0.5412], ["O", 0.5443, 0.4123, 0.4386], ["O", 0.143, 0.0516, 0.8274], ["O", 0.8582, 0.2006, 0.7054], ["O", 0.9612, 0.9696, 0.7336], ["Al", 0.0034, 0.9258, 0.7956], ["O", 0.4377, 0.3144, 0.3404], ["Zn", 0.1342, 0.5962, 0.2316], ["O", 0.6253, 0.6289, 0.3602], ["Al", 0.3029, 0.552, 0.3574], ["Al", 0.8174, 0.988, 0.4539], ["Al", 0.3302, 0.4722, 0.2488], ["O", 0.435, 0.403, 0.2333], ["O", 0.6964, 0.636, 0.5181], ["Zn", 0.077, 0.7921, 0.5678], ["Al", 0.7625, 0.9925, 0.8171], ["Al", 0.3857, 0.5316, 0.5877], ["O", 0.9178, 0.1554, 0.8121], ["O", 0.6902, 0.7605, 0.6618], ["O", 0.5441, 0.6463, 0.8413], ["O", 0.3912, 0.7342, 0.3628], ["O", 0.9895, 0.3999, 0.5382], ["Zn", 0.6196, 0.3037, 0.7429], ["Zn", 0.1079, 0.6026, 0.515], ["O", 0.2264, 0.3854, 0.6092], ["O", 0.6161, 0.9861, 0.8491], ["O", 0.1402, 0.2924, 0.4801], ["Al", 0.9053, 0.6561, 0.7435], ["Zn", 0.3883, 0.4602, 0.8504], ["O", 0.84, 0.1244, 0.4944], ["O", 0.3716, 0.2276, 0.6181], ["Al", 0.7124, 0.6846, 0.8232], ["Zn", 0.6893, 0.0512, 0.5484], ["O", 0.6488, 0.0988, 0.4105], ["Al", 0.4922, 0.4539, 0.3838], ["Zn", 0.4849, 0.7781, 0.8177], ["O", 0.4082, 0.5686, 0.3055], ["O", 0.9864, 0.4518, 0.8474], ["Zn", 0.0107, 0.169, 0.7318], ["Al", 0.1699, 0.5792, 0.8577], ["Al", 0.4657, 0.2975, 0.2733], ["Zn", 0.563, 0.3309, 0.6407], ["O", 0.0111, 0.0325, 0.3051], ["Al", 0.9953, 0.9968, 0.3692], ["O", 0.5269, 0.0177, 0.5119], ["O", 0.2087, 0.2508, 0.7063], ["Al", 0.1421, 0.148, 0.2628], ["O", 0.3777, 0.313, 0.8005], ["O", 0.7579, 0.4638, 0.613], ["Zn", 0.0163, 0.6402, 0.3162], ["Zn", 0.2485, 0.9387, 0.276], ["O", 0.8185, 0.2366, 0.3229], ["O", 0.4108, 0.0934, 0.8655], ["O", 0.2804, 0.5735, 0.2144], ["Al", 0.2604, 0.0707, 0.5871], ["O", 0.8183, 0.5219, 0.3347], ["Zn", 0.4958, 0.9157, 0.721], ["O", 0.6199, 0.216, 0.6816], ["Al", 0.3065, 0.1747, 0.8441], ["O", 0.111, 0.0672, 0.6205], ["O", 0.6342, 0.8639, 0.4568], ["Al", 0.3656, 0.3621, 0.7396], ["O", 0.9584, 0.4633, 0.2665], ["O", 0.4172, 0.6964, 0.6129], ["O", 0.2964, 0.7619, 0.7059], ["O", 0.0241, 0.0498, 0.2132], ["O", 0.5238, 0.5176, 0.6137], ["O", 0.9346, 0.9343, 0.4775], ["O", 0.3621, 0.8865, 0.4393], ["O", 0.28, 0.6899, 0.8079], ["Zn", 0.2328, 0.8262, 0.7695], ["O", 0.2671, 0.9175, 0.5962], ["O", 0.6574, 0.9198, 0.3336], ["Zn", 0.7573, 0.8381, 0.7261], ["O", 0.6536, 0.2544, 0.8081], ["O", 0.7621, 0.571, 0.855], ["O", 0.2933, 0.129, 0.2663], ["Al", 0.7843, 0.3705, 0.296], ["O", 0.0387, 0.784, 0.784], ["Zn", 0.8128, 0.4315, 0.8264], ["Al", 0.062, 0.514, 0.4078], ["Al", 0.7187, 0.1438, 0.6605], ["Zn", 0.987, 0.7875, 0.4465], ["H", 0.0218, 0.0932, 0.1819], ["H", 0.8096, 0.6655, 0.2262], ["H", 0.9756, 0.7441, 0.2424], ["H", 0.6257, 0.8505, 0.2399], ["H", 0.4412, 0.1241, 0.8998], ["H", 0.3086, 0.2864, 0.9267], ["H", 0.7608, 0.5681, 0.8914], ["H", 0.256, 0.7796, 0.9085]]}, "structure_after_r2scan": {"lattice_angstrom": [[11.0, 0.0, 0.0], [-5.5, 9.526, 0.0], [0.0, 0.0, 26.526]], "sites_fractional": [["Mo", 0.1111, 0.7072, 0.069], ["S", 0.7777, 0.3733, 0.0107], ["S", 0.7767, 0.3741, 0.1289], ["Mo", 0.2791, 0.0408, 0.069], ["S", 0.9442, 0.7066, 0.0101], ["S", 0.9448, 0.7074, 0.1278], ["Mo", 0.1117, 0.2072, 0.0693], ["S", 0.7775, 0.8735, 0.0102], ["S", 0.7774, 0.8722, 0.128], ["Mo", 0.2774, 0.5403, 0.0697], ["S", 0.9443, 0.2076, 0.0108], ["S", 0.9444, 0.207, 0.128], ["Mo", 0.4448, 0.8732, 0.0692], ["S", 0.1094, 0.5385, 0.0112], ["S", 0.1107, 0.5419, 0.1286], ["Mo", 0.4446, 0.3735, 0.0694], ["S", 0.1122, 0.0411, 0.0101], ["S", 0.113, 0.0401, 0.1275], ["Mo", 0.6109, 0.7064, 0.069], ["S", 0.2778, 0.3743, 0.0106], ["S", 0.2781, 0.3736, 0.1284], ["Mo", 0.7773, 0.0395, 0.0693], ["S", 0.4437, 0.7059, 0.0103], ["S", 0.445, 0.7069, 0.1282], ["Mo", 0.6112, 0.2068, 0.0698], ["S", 0.2784, 0.8738, 0.0103], ["S", 0.2784, 0.8739, 0.1282], ["Mo", 0.7775, 0.5402, 0.0693], ["S", 0.446, 0.2072, 0.0105], ["S", 0.4446, 0.2073, 0.1286], ["Mo", 0.9448, 0.8738, 0.0689], ["S", 0.6109, 0.5396, 0.0102], ["S", 0.6108, 0.54, 0.1284], ["Mo", 0.9434, 0.3739, 0.0701], ["S", 0.6113, 0.0404, 0.0105], ["S", 0.6109, 0.0394, 0.1285], ["O", 0.3633, 0.2945, 0.896], ["O", 0.1965, 0.5479, 0.4532], ["Zn", 0.0153, 0.8924, 0.6556], ["Al", 0.7692, 0.0639, 0.3553], ["Zn", 0.2913, 0.7586, 0.6325], ["O", 0.8989, 0.0423, 0.3924], ["Al", 0.3075, 0.8081, 0.3701], ["Al", 0.0543, 0.3342, 0.8203], ["Al", 0.5564, 0.082, 0.823], ["Al", 0.2384, 0.2411, 0.6384], ["Al", 0.9915, 0.2852, 0.484], ["O", 0.6974, 0.3322, 0.4961], ["O", 0.3771, 0.4745, 0.4098], ["Al", 0.6097, 0.817, 0.6238], ["O", 0.9351, 0.3469, 0.4321], ["O", 0.4427, 0.9858, 0.7737], ["O", 0.8507, 0.8721, 0.827], ["O", 0.8584, 0.735, 0.2428], ["O", 0.9828, 0.7174, 0.6818], ["Zn", 0.1564, 0.1062, 0.474], ["O", 0.5381, 0.3867, 0.7079], ["Al", 0.2911, 0.4589, 0.4677], ["O", 0.2331, 0.674, 0.9137], ["Zn", 0.9542, 0.5725, 0.6351], ["O", 0.6165, 0.9582, 0.658], ["O", 0.6085, 0.7301, 0.2532], ["O", 0.1639, 0.29, 0.269], ["Zn", 0.0255, 0.3266, 0.2982], ["Zn", 0.7332, 0.2416, 0.4425], ["Al", 0.548, 0.9355, 0.4466], ["O", 0.8764, 0.5749, 0.4359], ["O", 0.0958, 0.3952, 0.7567], ["Zn", 0.7318, 0.6042, 0.5816], ["O", 0.2692, 0.0696, 0.5201], ["O", 0.9231, 0.779, 0.5897], ["O", 0.6936, 0.8615, 0.5634], ["O", 0.6236, 0.2791, 0.2655], ["Zn", 0.8178, 0.8881, 0.2663], ["O", 0.4023, 0.5481, 0.5193], ["O", 0.0291, 0.4619, 0.663], ["O", 0.2171, 0.4293, 0.8532], ["O", 0.6634, 0.8931, 0.7643], ["Al", 0.9559, 0.3787, 0.7182], ["O", 0.9164, 0.7861, 0.3836], ["O", 0.1312, 0.7753, 0.4959], ["O", 0.4151, 0.5325, 0.7317], ["O", 0.1265, 0.6748, 0.3747], ["Al", 0.5665, 0.7204, 0.3196], ["O", 0.8795, 0.4747, 0.7477], ["O", 0.77, 0.663, 0.7589], ["Zn", 0.7971, 0.3396, 0.5571], ["Zn", 0.5715, 0.5748, 0.6847], ["O", 0.3224, 0.9444, 0.3325], ["Zn", 0.3286, 0.9427, 0.4928], ["Al", 0.7844, 0.5987, 0.3784], ["O", 0.1307, 0.6319, 0.5865], ["O", 0.1645, 0.0487, 0.4049], ["Zn", 0.2732, 0.5809, 0.7382], ["O", 0.7839, 0.1814, 0.5945], ["Al", 0.7157, 0.4863, 0.4693], ["O", 0.1301, 0.4452, 0.356], ["O", 0.1027, 0.7353, 0.2518], ["Zn", 0.5952, 0.6992, 0.5026], ["Zn", 0.3206, 0.1043, 0.3607], ["Zn", 0.0863, 0.4237, 0.6005], ["Zn", 0.8807, 0.8919, 0.5492], ["O", 0.6202, 0.4482, 0.4125], ["O", 0.1603, 0.0475, 0.8279], ["O", 0.8736, 0.1962, 0.7028], ["O", 0.9813, 0.9678, 0.7325], ["Al", 0.0218, 0.9247, 0.7946], ["O", 0.4334, 0.2886, 0.335], ["Zn", 0.1352, 0.5834, 0.2286], ["O", 0.6448, 0.6279, 0.3506], ["Al", 0.3097, 0.5396, 0.3615], ["Al", 0.8305, 0.976, 0.4529], ["Al", 0.3301, 0.4448, 0.254], ["O", 0.4403, 0.3893, 0.2311], ["O", 0.7047, 0.6086, 0.509], ["Zn", 0.0926, 0.7875, 0.5663], ["Al", 0.781, 0.9935, 0.8158], ["Al", 0.4006, 0.5314, 0.5865], ["O", 0.9361, 0.1565, 0.81], ["O", 0.7035, 0.7612, 0.6618], ["O", 0.5621, 0.6465, 0.8403], ["O", 0.41, 0.7257, 0.3528], ["O", 0.9975, 0.3939, 0.5343], ["Zn", 0.6407, 0.3069, 0.7403], ["Zn", 0.1241, 0.5978, 0.5122], ["O", 0.2404, 0.385, 0.6073], ["O", 0.6347, 0.9874, 0.8483], ["O", 0.153, 0.2849, 0.4799], ["Al", 0.9222, 0.6545, 0.7416], ["Zn", 0.4062, 0.4604, 0.8476], ["O", 0.8477, 0.1143, 0.4918], ["O", 0.3831, 0.2248, 0.6167], ["Al", 0.7296, 0.6841, 0.8217], ["Zn", 0.6905, 0.0402, 0.5449], ["O", 0.662, 0.0713, 0.4047], ["Al", 0.4997, 0.453, 0.3676], ["Zn", 0.5042, 0.7809, 0.8185], ["O", 0.4083, 0.5164, 0.315], ["O", 0.0073, 0.456, 0.8469], ["Zn", 0.0254, 0.1653, 0.7297], ["Al", 0.1912, 0.5785, 0.8588], ["Al", 0.4618, 0.271, 0.2675], ["Zn", 0.5779, 0.3317, 0.6373], ["O", 0.0309, 0.9921, 0.3069], ["Al", 0.0031, 0.9655, 0.3709], ["O", 0.5284, 0.9927, 0.5062], ["O", 0.2236, 0.2473, 0.7042], ["Al", 0.1244, 0.117, 0.2607], ["O", 0.3914, 0.3104, 0.7994], ["O", 0.7695, 0.458, 0.6049], ["Zn", 0.0152, 0.6261, 0.3115], ["Zn", 0.2312, 0.9206, 0.2687], ["O", 0.8264, 0.2187, 0.3203], ["O", 0.4342, 0.1023, 0.8647], ["O", 0.2929, 0.5666, 0.2279], ["Al", 0.274, 0.0664, 0.586], ["O", 0.8243, 0.5008, 0.3333], ["Zn", 0.5123, 0.9129, 0.7206], ["O", 0.6449, 0.2246, 0.6781], ["Al", 0.3222, 0.1753, 0.8442], ["O", 0.1183, 0.0662, 0.6161], ["O", 0.6476, 0.8478, 0.4538], ["Al", 0.381, 0.3588, 0.7378], ["O", 0.9593, 0.4433, 0.2629], ["O", 0.4303, 0.6944, 0.6126], ["O", 0.312, 0.7582, 0.7067], ["O", 0.9638, 0.0402, 0.2231], ["O", 0.543, 0.5204, 0.6106], ["O", 0.9496, 0.932, 0.4816], ["O", 0.3754, 0.8777, 0.4289], ["O", 0.2992, 0.6908, 0.809], ["Zn", 0.2498, 0.824, 0.7692], ["O", 0.2631, 0.9114, 0.6057], ["O", 0.7023, 0.9051, 0.3226], ["Zn", 0.7769, 0.8389, 0.725], ["O", 0.6743, 0.2553, 0.8054], ["O", 0.781, 0.5713, 0.8533], ["O", 0.2839, 0.1105, 0.254], ["Al", 0.7862, 0.35, 0.2935], ["O", 0.056, 0.7823, 0.782], ["Zn", 0.8329, 0.4325, 0.8246], ["Al", 0.0623, 0.5066, 0.405], ["Al", 0.7344, 0.1423, 0.6574], ["Zn", 0.9988, 0.7753, 0.4484], ["H", 0.9449, 0.0969, 0.2003], ["H", 0.7749, 0.6447, 0.2379], ["H", 0.945, 0.7267, 0.2425], ["H", 0.5389, 0.7136, 0.2277], ["H", 0.4663, 0.1364, 0.8984], ["H", 0.2982, 0.2861, 0.9218], ["H", 0.79, 0.5763, 0.8895], ["H", 0.2884, 0.7743, 0.913]]}, "definitions": "The barrier for holes is the channel's valence edge less the insulator's, and that for electrons is the insulator's conduction edge less the channel's. By our own rule, the glass's valence edge passes over one filled level for every 20 anions, which in oxides usually puts it 0.2 to 0.7 eV under the highest, and with nitrogen can put it further. Its conduction edge passes over up to as many empty levels that are spread over fewer than ten atoms.", "run_times": ["r²SCAN and HSE06 on the channel in our DFT code, 2 runs (3 to 12 atoms): 8 to 30 s each on 16 vCPUs (AMD EPYC, Intel Xeon).", "melt, quench and vibrations of the glass with PET-MAD, 6 runs (135 atoms): 1,698 to 4,208 s each on 4 vCPUs (AMD EPYC, Intel Xeon).", "r²SCAN relaxation of the glass in our DFT code, 6 runs (135 atoms): 118 to 865 s each on 16 vCPUs (AMD EPYC, Intel Xeon).", "levels of the glass in our DFT code, once with HSE06 and twice with dielectric-dependent PBE0, 6 runs (135 atoms): 339 to 530 s each on 16 vCPUs (AMD EPYC).", "melt and quench of the film with PET-MAD, 16 runs (156 atoms): 2,722 to 3,542 s each on 4 vCPUs (AMD EPYC).", "relaxation of the sheet on the film with PET-MAD and D3, 16 runs (192 atoms): 444 to 958 s each on 4 vCPUs (AMD EPYC).", "r²SCAN+rVV10 relaxation of the stack in our DFT code, 16 runs (192 atoms): 67 to 152 s each on 16 vCPUs (AMD EPYC, Intel Xeon)."]}